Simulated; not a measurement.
{"formula": "Ni2Fe3W(PO4)6", "space_group": "R3", "property": "electric field gradients and quadrupole couplings", "method": {"name": "r²SCAN+U (U = 2.4 eV on Ni, 2.5 eV on Fe and 3 eV on W)", "program": "our DFT code", "known_error": "In our tests on 74 crystals, none a known magnet or with a U, 83 quadrupole couplings lay typically 10% from the measured ones, but small ones can be far off, and in four salts with nearly degenerate d orbitals Fe's Mössbauer splittings were mostly 1.6 to 3 times too large."}, "notes": ["The gradients are for atoms at rest. Vzz is the tensor's principal value of largest size. A coupling is the size of eQVzz/h, for the isotope's tabulated quadrupole moment Q (Stone, IAEA, INDC(NDS)-0833, 2021). A site's number counts its element's sites in the structure's order.", "Spin–orbit coupling is left out, which can move the gradients at and beside W. In our tests it moved some heavy elements' by next to nothing, and Bi's in Bi₂Se₃ by over half.", "We haven't compared a gradient at W with measurement, so the known error doesn't cover it.", "The gradients are those of the magnetic state, whose order, uneven filling of the orbitals or slight distortion can give a site a gradient or an asymmetry that the structure's symmetry forbids. Where it makes a site's atoms differ, the largest is given. An NQR line leaves out the hyperfine field of that order, which would split it.", "The remaining notes are on the crystal's structure and ground state.", "The gap in r²SCAN+U may be too narrow, but a U on Mo or W can also open a gap in a crystal that is really a metal.", "The magnetic orders were compared without spin–orbit coupling, which is strong on W, and can change which is lowest.", "r²SCAN+U can choose the wrong magnetic order, or give one to a crystal that really has none."], "caution": "Some of these results are doubtful; see the notes after them.", "values": {"sites": {"Ni1": {"Vzz_1e21_V_per_m2": 0.077, "asymmetry": 0.0, "isotope": "61Ni", "quadrupole_coupling_size_MHz": 0.3, "highest_NQR_line_MHz": 0.15}, "Ni2": {"Vzz_1e21_V_per_m2": 0.24, "asymmetry": 0.0, "isotope": "61Ni", "quadrupole_coupling_size_MHz": 0.949, "highest_NQR_line_MHz": 0.475}, "Fe1": {"Vzz_1e21_V_per_m2": 1.76, "asymmetry": 0.0}, "Fe2": {"Vzz_1e21_V_per_m2": 1.13, "asymmetry": 0.0}, "Fe3": {"Vzz_1e21_V_per_m2": 0.83, "asymmetry": 0.0}, "W": {"Vzz_1e21_V_per_m2": -34.3, "asymmetry": 0.0}, "P1": {"Vzz_1e21_V_per_m2": 3.17, "asymmetry": 0.37}, "P2": {"Vzz_1e21_V_per_m2": 3.72, "asymmetry": 0.5}, "O1": {"Vzz_1e21_V_per_m2": 10.3, "asymmetry": 0.11, "Vzz_axis": "towards a neighbouring P", "isotope": "17O", "quadrupole_coupling_size_MHz": 6.39, "highest_NQR_line_MHz": 1.91}, "O2": {"Vzz_1e21_V_per_m2": 10.5, "asymmetry": 0.3, "Vzz_axis": "towards a neighbouring P", "isotope": "17O", "quadrupole_coupling_size_MHz": 6.51, "highest_NQR_line_MHz": 1.92}, "O3": {"Vzz_1e21_V_per_m2": 9.32, "asymmetry": 0.72, "Vzz_axis": "at right angles to c (towards a neighbouring P)", "isotope": "17O", "quadrupole_coupling_size_MHz": 5.77, "highest_NQR_line_MHz": 1.6}, "O4": {"Vzz_1e21_V_per_m2": 9.79, "asymmetry": 0.74, "Vzz_axis": "towards a neighbouring P", "isotope": "17O", "quadrupole_coupling_size_MHz": 6.06, "highest_NQR_line_MHz": 1.67}, "O5": {"Vzz_1e21_V_per_m2": 9.91, "asymmetry": 0.12, "Vzz_axis": "towards a neighbouring P", "isotope": "17O", "quadrupole_coupling_size_MHz": 6.13, "highest_NQR_line_MHz": 1.84}, "O6": {"Vzz_1e21_V_per_m2": 10.2, "asymmetry": 0.17, "Vzz_axis": "towards a neighbouring P", "isotope": "17O", "quadrupole_coupling_size_MHz": 6.32, "highest_NQR_line_MHz": 1.89}, "O7": {"Vzz_1e21_V_per_m2": 10.2, "asymmetry": 0.73, "Vzz_axis": "towards a neighbouring P", "isotope": "17O", "quadrupole_coupling_size_MHz": 6.29, "highest_NQR_line_MHz": 1.74}, "O8": {"Vzz_1e21_V_per_m2": 9.76, "asymmetry": 0.65, "Vzz_axis": "towards a neighbouring P", "isotope": "17O", "quadrupole_coupling_size_MHz": 6.04, "highest_NQR_line_MHz": 1.69}}}, "structure": {"cell": {"a": 8.59, "c": 20.411}, "sites": [["Ni", "3a", 0, 0, -0.0018], ["Ni", "3a", 0, 0, 0.4956], ["Fe", "3a", 0, 0, 0.1394], ["Fe", "3a", 0, 0, 0.3513], ["Fe", "3a", 0, 0, 0.6385], ["W", "3a", 0, 0, 0.8516], ["P", "9b", 0.0048, 0.2959, 0.2443], ["P", "9b", 0.0345, 0.668, 0.4098], ["O", "9b", 0.001, 0.1987, 0.3064], ["O", "9b", 0.0104, 0.8104, 0.8062], ["O", "9b", 0.0121, 0.1793, 0.9176], ["O", "9b", 0.0177, 0.8349, 0.4221], ["O", "9b", 0.1415, 0.4648, 0.8496], ["O", "9b", 0.1442, 0.6793, 0.3508], ["O", "9b", 0.1673, 0.6824, 0.7358], ["O", "9b", 0.1674, 0.4854, 0.236]], "relaxed_in": "r²SCAN+U (U = 2.4 eV on Ni, 2.5 eV on Fe and 3 eV on W)", "starting_structure": "a calculated one from the Materials Project"}, "ground_state": {"method": "r²SCAN+U", "program": "our DFT code", "energy_above_hull_meV_per_atom": 29, "magnetic_order": "ferrimagnetic", "kind_of_order_is_decided_in_this_method": false}, "notes_on_the_results": {"notes": ["By Löwdin's projections, O1's p orbital along the axis of Vzz holds 1.57 electrons, and the two across it 1.80 each on average; O2's p orbital along the axis of Vzz holds 1.52 electrons, and the two across it 1.76 each on average; O6's p orbital along the axis of Vzz holds 1.58 electrons, and the two across it 1.80 each on average. These counts move charge from anions to cations, so they compare only between sites with like neighbours, and to about 0.03 electron. In our tests such counts followed large changes of a gradient, but not always those of about 10%.", "The gradient at Ni1 and Ni2 is less sure than the known error says. In our repeats of gradients over 0.3 × 10²¹ V/m² that passed our other checks, our DFT code's and VASP's sizes differed by over a quarter at 17 of 48 sites of Ni and 12 of 44 of Ir, against 4% of all others.", "The remaining notes are on the crystal's structure and ground state.", "The magnetic order is undecided, since the lowest states are too close to rank with confidence.", "The electrons with a U may settle in several states, and this is the lowest that a search found in this cell.", "The ground state's band edges weren't searched for again with spin–orbit coupling, so its gap with that may be too wide."]}, "run_times": {"this_property": ["Our DFT code, r²SCAN+U single point with electric field gradients (36 atoms, 98 k-points, spin-polarised): 85 s on 16 vCPUs (AMD EPYC).", "Our DFT code, r²SCAN+U single point (36 atoms, 98 k-points, spin-polarised): 86 s on 16 vCPUs (AMD EPYC).", "Together these used 46 vCPU-minutes."]}}